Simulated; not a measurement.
{"formula": "Y2CuTiS5", "space_group": "Cmc2_1", "property": "magnetic ground state among collinear orders", "method": {"name": "r²SCAN", "program": "dft", "known_error": "On insulators without a U in our tests, it told rightly whether a magnet has a net moment or is an antiferromagnet in 124 of 135, missed measured ordered moments by 0.4 μB on average, and gave an order to 9 of 22 that really have none. Its competing phases and elements may have used any of our builds. Put on one zero, their energies agreed within 0.13 meV per atom in nine of ten, but about one magnetic run in fifty ended in another state."}, "notes": ["The moments are spins alone, and a site's is that within a sphere whose radius is about 0.4 of its atom's shortest bond.", "A label such as S1 counts that element's sites, in the structure's order."], "caution": "Some of these results are doubtful; see the notes after them.", "values": {"magnetic_order": "antiferromagnetic", "kind_of_order_is_decided_in_this_method": true, "net_moment_μB_per_formula_unit": 0.0, "site_moments_μB": {"Ti": [0.66, -0.66], "S1": [0.03, -0.03]}, "list_of_orders": [{"order": "the ground state's order (spins opposed in all of the Ti–Ti pairs at 3.77 Å, half at 6.18 Å and half at 8.24 Å)", "energy_meV_per_magnetic_atom": -48}, {"order": "spins opposed in none of the Ti–Ti pairs at 3.77 Å, all at 6.18 Å and all at 8.24 Å", "energy_meV_per_magnetic_atom": -3.6}, {"order": "spins opposed in none of the Ti–Ti pairs at 3.77 Å, all at 6.18 Å and none at 8.24 Å", "energy_meV_per_magnetic_atom": -3.3}, {"order": "spins opposed in none of the Ti–Ti pairs at 3.77 Å, half at 6.18 Å and none at 8.24 Å", "energy_meV_per_magnetic_atom": -1.7}, {"order": "parallel spins", "energy_meV_per_magnetic_atom": 0}]}, "structure": {"cell": {"a": 3.751, "b": 16.056, "c": 11.198}, "sites": [["Y", "4a", 0, 0.1131, 0], ["Y", "4a", 0, 0.1287, 0.3832], ["Cu", "4a", 0, 0.4352, 0.2418], ["Ti", "4a", 0, 0.1915, 0.6773], ["S", "4a", 0, 0.0488, 0.6343], ["S", "4a", 0, 0.2879, 0.0249], ["S", "4a", 0, 0.3064, 0.3327], ["S", "4a", 0, 0.3513, 0.6861], ["S", "4a", 0, 0.4967, 0.9155]], "relaxed_in": "r²SCAN", "starting_structure": "a calculated one from the Alexandria database"}, "ground_state": {"method": "r²SCAN", "program": "dft", "energy_above_hull_meV_per_atom": 67}, "notes_on_the_results": {"notes": ["By their coarse meshes of k-points, the list's energies can be several meV off.", "Spins are opposed in all of the Ti–Ti pairs at 3.75 Å. The spins form (110) layers 1.4 to 2.3 Å apart, two up and two down.", "This is the lowest state found from eight collinear starts. The list's distances and energies, per Ti, are from rougher runs with fewer k-points, on the structure relaxed from parallel spins. With the two compared states relaxed and with the full k-points, this state lies 54 meV per Ti below parallel spins. The list leaves out further states, from −1.6 up.", "Without a U, the gap in r²SCAN of a compound with moments on an open d shell can be several times too narrow."]}}